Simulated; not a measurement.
{"formula": "ZnSnAs2", "space_group": "I-42d", "property": "relaxed structure and ground state", "method": {"name": "HSEsol", "program": "dft", "in_general": "The crystal is relaxed with density functional theory in a plane-wave PAW code, using HSEsol, a hybrid of PBEsol with a quarter of exact exchange at short range, with spin. DFT starts from a learned potential's guess (PET-MAD or PET-OMat) where that lies near the starting structure, and from the starting structure too where the guess goes far. A few collinear magnetic orders are tried wherever a moment survives, and the relaxation keeps the starting symmetry unless such an order lowers it. All this is at 0 K, for perfectly ordered crystals, without zero-point energy, spin–orbit coupling, a Hubbard U or long-range dispersion forces. Here r²SCAN relaxes each crystal first and searches its magnetic orders. HSEsol then relaxes it again on a coarser k-mesh, and its energy is corrected to the usual mesh by the change that r²SCAN shows between the two. In HSE06, where we tested it, that leaves an error of about 2 meV per atom in an insulator, and up to 20 in a metal. Where both functionals give a crystal no moments and a gap of over 0.15 eV, and r²SCAN shows that the coarser mesh displaces its structure, that is corrected in the same way.", "caveats": ["HSEsol keeps HSE06's screening length, which HSE06's authors chose partly by its agreement with 13 solids' measured band gaps, and this crystal may have been among them."]}, "structure": {"cell": {"a": 5.825, "c": 11.667}, "sites": [["Zn", "4a", 0, 0, 0], ["Sn", "4b", 0, 0, 0.5], ["As", "8d", 0.2288, 0.25, 0.125]], "relaxed_in": "HSEsol", "starting_structure": "a measured one from the Crystallography Open Database", "before_relaxation": {"space_group": "I-42d", "cell": {"a": 5.851, "c": 11.702}, "sites": [["Zn", "4a", 0, 0, 0], ["Sn", "4b", 0, 0, 0.5], ["As", "8d", 0.237, 0.25, 0.125]]}}, "values": {"volume_Å3_per_atom": 24.74, "density_g_per_cm3": 5.6, "formation_energy_eV_per_atom": -0.25, "band_gap_eV": 0.73, "least_direct_gap_eV": 0.73, "magnetic_order": "none"}, "measured": ["Measured at an unlisted temperature: a = 5.851 Å and c = 11.702 Å (Pfister, Acta Crystallographica 16, 153, 1963; COD 2310651). The relaxed volume is 1.2% smaller. In the measured cell, the relaxed fractional coordinates put every atom within 0.05 Å of its measured place."], "notes_on_the_results": {"notes": ["Relaxed ZnSnAs₂: space group I-42d, 8 atoms in the primitive cell, 24.74 Å³ per atom, 5.60 g/cm³", "Neighbours: Zn has 4 As at 2.45 Å [ZnAs₄ tetrahedron]. Sn has 4 As at 2.60 Å [SnAs₄ tetrahedron]. As has 2 Zn at 2.45 Å and 2 Sn at 2.60 Å.", "Formation energy: −0.250 eV per atom, from hcp Zn (space group P6_3/mmc), grey Sn (space group Fd-3m) and black As (space group Cmce; HSEsol puts this form 19 meV per atom lower than grey As).", "Magnetism: no moments.", "r²SCAN had relaxed the crystal to 25.28 Å³ per atom.", "Band gap (HSEsol): 0.73 eV, direct, at Γ. On this structure r²SCAN's gap is 0.46 eV, and direct."]}, "run_times": {"this_calculation": ["r²SCAN single point, 7 runs (8 atoms): from 6 s (75 k-points, light settings) to 36 s (75 k-points, spin-polarised) on 4 vCPUs (Intel Xeon), summing to 1.7 min.", "r²SCAN relaxation (8 atoms, 5×5×5 k-mesh, 4 steps): 44 s on 4 vCPUs (Intel Xeon).", "HSEsol relaxation (8 atoms, 75 k-points, 4 steps): 2.4 min on 16 vCPUs (Intel Xeon).", "r²SCAN single point with band energies, 2 runs (8 atoms, 147 k-points): 12 s (bands at 3 k-points) and 23 s (bands at 70 k-points) on 4 vCPUs (Intel Xeon).", "HSEsol single point with band energies (8 atoms, 75 k-points, bands at 2 k-points): 53 s on 16 vCPUs (Intel Xeon).", "Together these used 64 vCPU-minutes."]}}